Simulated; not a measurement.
{"formula": "C15H18Cl2S2", "space_group": "C2/c", "property": "electric field gradients and quadrupole couplings", "method": {"name": "r²SCAN+rVV10", "program": "dft", "known_error": "In our tests on 74 crystals, 83 quadrupole couplings of various elements lay typically 10% from the measured ones, and within 25% four times in five, though small ones can be far off."}, "notes": ["The gradients are for atoms at rest. Vzz is the tensor's principal value of largest size. A coupling is the size of eQVzz/h, for the isotope's tabulated quadrupole moment Q (Stone, IAEA, INDC(NDS)-0833, 2021). A site's number counts its element's sites in the structure's order.", "Our tests had no ²H. Where water or a CH₃, NH₃ or NH₄ group turns, a measured coupling is an average, and can be far smaller.", "The remaining notes are on the crystal's structure and ground state.", "In a crystal of molecules, the gap in r²SCAN+rVV10 was typically 35 to 45% narrower than by G₀W₀ in our tests."], "caution": "Some of these results are doubtful; see the notes after them.", "values": {"sites": {"C1": {"Vzz_1e21_V_per_m2": -0.8, "asymmetry": 0.85}, "C2": {"Vzz_1e21_V_per_m2": 5.13, "asymmetry": 0.18}, "C3": {"Vzz_1e21_V_per_m2": 1.48, "asymmetry": 0.54}, "C4": {"Vzz_1e21_V_per_m2": 1.08, "asymmetry": 0.8}, "C5": {"Vzz_1e21_V_per_m2": 1.06, "asymmetry": 0.03}, "C6": {"Vzz_1e21_V_per_m2": -1.97, "asymmetry": 0.51}, "C7": {"Vzz_1e21_V_per_m2": -2.07, "asymmetry": 0.19}, "C8": {"Vzz_1e21_V_per_m2": 1.12, "asymmetry": 0.24}, "H1": {"Vzz_1e21_V_per_m2": 2.74, "asymmetry": 0.04, "isotope": "2H", "quadrupole_coupling_size_MHz": 0.189, "highest_NQR_line_MHz": 0.144}, "H2": {"Vzz_1e21_V_per_m2": 2.72, "asymmetry": 0.05, "isotope": "2H", "quadrupole_coupling_size_MHz": 0.188, "highest_NQR_line_MHz": 0.143}, "H3": {"Vzz_1e21_V_per_m2": 2.74, "asymmetry": 0.04, "isotope": "2H", "quadrupole_coupling_size_MHz": 0.189, "highest_NQR_line_MHz": 0.144}, "H4": {"Vzz_1e21_V_per_m2": 2.72, "asymmetry": 0.04, "isotope": "2H", "quadrupole_coupling_size_MHz": 0.188, "highest_NQR_line_MHz": 0.143}, "H5": {"Vzz_1e21_V_per_m2": 2.75, "asymmetry": 0.03, "isotope": "2H", "quadrupole_coupling_size_MHz": 0.19, "highest_NQR_line_MHz": 0.144}, "H6": {"Vzz_1e21_V_per_m2": 2.81, "asymmetry": 0.05, "isotope": "2H", "quadrupole_coupling_size_MHz": 0.194, "highest_NQR_line_MHz": 0.148}, "H7": {"Vzz_1e21_V_per_m2": 2.73, "asymmetry": 0.03, "isotope": "2H", "quadrupole_coupling_size_MHz": 0.189, "highest_NQR_line_MHz": 0.143}, "H8": {"Vzz_1e21_V_per_m2": 2.78, "asymmetry": 0.03, "isotope": "2H", "quadrupole_coupling_size_MHz": 0.192, "highest_NQR_line_MHz": 0.146}, "H9": {"Vzz_1e21_V_per_m2": 2.76, "asymmetry": 0.05, "isotope": "2H", "quadrupole_coupling_size_MHz": 0.191, "highest_NQR_line_MHz": 0.145}, "S": {"Vzz_1e21_V_per_m2": 15.5, "asymmetry": 0.52, "isotope": "33S", "quadrupole_coupling_size_MHz": 26.1, "highest_NQR_line_MHz": 13.6}, "Cl": {"Vzz_1e21_V_per_m2": 33.4, "asymmetry": 0.02, "Vzz_axis": "towards a neighbouring C", "isotope": "35Cl", "quadrupole_coupling_size_MHz": 65.9, "highest_NQR_line_MHz": 33.0}}}, "structure": {"cell": {"a": 20.371, "b": 4.982, "c": 15.929, "beta": 114.73}, "sites": [["C", "4e", 0, 0.1802, 0.25], ["C", "8f", 0.0593, 0.4076, 0.6507], ["C", "8f", 0.0689, 0.3387, 0.296], ["C", "8f", 0.0954, 0.4707, 0.7503], ["C", "8f", 0.1072, 0.1235, 0.4569], ["C", "8f", 0.1153, 0.3042, 0.3872], ["C", "8f", 0.1614, 0.3623, 0.807], ["C", "8f", 0.2047, 0.1571, 0.784], ["H", "8f", 0.005, 0.0471, 0.1983], ["H", "8f", 0.0007, 0.417, 0.6225], ["H", "8f", 0.0552, 0.1547, 0.4603], ["H", "8f", 0.0763, 0.2169, 0.633], ["H", "8f", 0.1105, 0.0874, 0.9401], ["H", "8f", 0.1496, 0.1593, 0.5258], ["H", "8f", 0.1813, 0.0434, 0.2789], ["H", "8f", 0.2065, 0.2012, 0.7178], ["H", "8f", 0.2397, 0.3498, 0.1636], ["S", "8f", 0.1909, 0.4972, 0.9159], ["Cl", "8f", 0.0834, 0.3406, 0.0833]], "relaxed_in": "r²SCAN+rVV10", "starting_structure": "a measured one from the Crystallography Open Database"}, "ground_state": {"method": "r²SCAN+rVV10", "program": "dft", "energy_above_hull_meV_per_atom": 107, "magnetic_order": "none"}, "notes_on_the_results": {"notes": ["Among the atoms of Cl, Vzz lies along 2 different directions.", "By Löwdin's projections, Cl's p orbital along the axis of Vzz holds 1.32 electrons, and the two across it 1.96 each on average. These counts move charge from anions to cations, so they compare only between sites with like neighbours, and to about 0.03 electron. In our tests such counts followed large changes of a gradient, but not always those of about 10%.", "Where the asymmetry is near 1, Vzz's sign and axis say little."]}, "run_times": {"this_property": ["r²SCAN+rVV10 single point with electric field gradients (74 atoms, 54 k-points): 39 s on 16 vCPUs (Intel Xeon).", "r²SCAN+rVV10 single point (74 atoms, 54 k-points): 49 s on 16 vCPUs (Intel Xeon).", "Together these used 23 vCPU-minutes."]}}